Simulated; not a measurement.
{"formula": "CsAs", "space_group": "P-62m", "property": "orbital make-up of the electronic states", "method": {"name": "r²SCAN+rVV10, with Löwdin's projections of the states", "program": "our DFT code", "known_error": "In our tests on 61 crystals, our DFT code and VASP agreed within 0.05 eV on a centre and 1 point on a share nine times in ten, but another choice of orbitals often changes a share by 10 to 60% of itself, and typically moves a centre by 0.1 eV, or by 0.3 for an early metal's d and 0.7 for a metal's p."}, "notes": ["Our DFT code projects the states on free atoms' orbitals, made orthogonal by Löwdin's method, and our own script averages over energy, so counts and shares are approximate.", "A shell's centre is the mean energy of the middle 80% of its filled states, over all its element's atoms, and its marks are the means around their 10% and 90% points. Its count includes its share of the bonds, so a formally empty shell has one too.", "Energies are from the valence-band top, and states are counted down to −17 eV. A shell may have gaps between its marks, so its centre is a mean and needn't be a level. Weight in a distant band can pull a mark far out, and the centre too.", "The shares of the highest filled and the lowest empty state are means over any states that are degenerate with them. Those within 0.3 eV can differ, since a flatter band nearby can outweigh that state.", "The rest of the states lies in shells that aren't named, such as most elements' outer s, or in no orbital, as between the atoms. Most metals' empty p shells aren't projected on, so their neighbours' counts and shares take in part of that weight.", "The empty d shell of Cs isn't projected on, so the other atoms' shares take in part of that weight.", "These states are calculated without spin–orbit coupling, which would split Cs 5p.", "The remaining notes are on the crystal's structure and ground state.", "A real form can lie above another if it is made at high pressure or temperature. DFT can also misrank two forms, as r²SCAN puts rutile above anatase, and hcp Co above bcc."], "caution": "The crystal's structure or ground state is in some doubt; see the notes after the results.", "values": {"filled_shells": {"Cs 5p": {"electrons_per_atom": 5.9, "centre_eV": -9.84, "lower_mark_eV": -10.6, "upper_mark_eV": -9.2}, "As 4s": {"electrons_per_atom": 1.7, "centre_eV": -10.26, "lower_mark_eV": -13.6, "upper_mark_eV": -7.3}, "As 4p": {"electrons_per_atom": 3.9, "centre_eV": -2.31, "lower_mark_eV": -6.6, "upper_mark_eV": -0.4}}, "shares_within_0.3_eV_of_the_valence_band_top_percent": {"As 4p": 90, "the rest": 10}, "shares_within_0.3_eV_of_the_conduction_band_bottom_percent": {"As 4p": 69, "As 4s": 3, "the rest": 28}, "shares_of_the_highest_filled_state_percent": {"As 4p": 93, "the rest": 7}, "shares_of_the_lowest_empty_state_percent": {"As 4p": 65, "As 4s": 4, "the rest": 32}}, "structure": {"cell": {"a": 12.114, "c": 10.5}, "sites": [["Cs", "2e", 0, 0, 0.1782], ["Cs", "4h", "1/3", "2/3", 0.1784], ["Cs", "6i", 0.3015, 0, 0.2683], ["Cs", "6i", 0.6291, 0, 0.316], ["As", "3f", 0.5337, 0, 0], ["As", "3g", 0.8834, 0, 0.5], ["As", "6j", 0.1176, 0.7695, 0], ["As", "6k", 0.2236, 0.5435, 0.5]], "relaxed_in": "r²SCAN+rVV10", "starting_structure": "a measured one from the Crystallography Open Database"}, "ground_state": {"method": "r²SCAN+rVV10", "program": "our DFT code", "energy_above_hull_meV_per_atom": 24, "magnetic_order": "none"}, "notes_on_the_results": {"notes": ["The highest energy at which Cs 5p holds most of the states is −9.23 eV, with no empty range between that and the next filled states.", "The remaining notes are on the crystal's structure and ground state.", "The crystal lies 24 meV per atom above another structure of this formula, one built by analogy with a form of CsSb, in space group P2_1/c.", "At its size, the gap in r²SCAN+rVV10 is typically 20 to 40% too narrow, by our tests, and can be under half the real one."]}, "run_times": {"this_property": ["Our DFT code, r²SCAN+rVV10 single point with density of states (36 atoms, 3×3×3 k-mesh, 6×6×6 k-mesh for the density of states): 10 min on 16 vCPUs (Intel Xeon)."]}}